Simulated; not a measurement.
{"formula": "Rh2ZnAl8", "space_group": "C2/m", "property": "relaxed structure and formation energy", "method": {"name": "r²SCAN", "program": "dft", "known_error": "On alloys and other crystals with few anions or none in our tests, it missed measured formation enthalpies by 0.05 eV per atom and volumes by 1.5% on average. Its competing phases and elements may have used any of our builds. Put on one zero, their energies agreed within 0.13 meV per atom in nine of ten, but about one magnetic run in fifty ended in another state."}, "notes": ["A learned potential took the relaxation's first steps, and DFT finished it. No distortion of lower symmetry was looked for, except any that an order of spins or orbitals brings, so the crystal may be unstable against one.", "The hull is built from a list of measured and predicted phases of these elements, in the same method. Most of those were relaxed by a learned potential and then loosely by DFT, which in a few left the potential's cell as it was.", "In our tests the cohesive energies of 22 transition metals missed by 0.4 eV per atom on average, and a compound carries its elements' errors in proportion.", "The states at the Fermi level are averaged over about 0.1 eV.", "A label such as Al1 counts that element's sites, in the structure's order.", "The formation energy is relative to fcc Rh, hcp Zn and fcc Al.", "Our list of phases has no other structure of this formula, so none was compared."], "values": {"formation_energy_eV_per_atom": -0.463, "energy_above_hull_meV_per_atom": 51, "cohesive_energy_eV_per_atom": 4.2, "band_gap_eV": 0.0, "states_at_fermi_level_per_eV_per_atom": 0.21, "unenhanced_sommerfeld_coefficient_mJ_per_K2_per_mol_of_atoms": 0.49, "density_g_per_cm3": 4.82, "volume_Å3_per_atom": 15.27, "magnetic_order": "none", "dimensions_of_bonding": 3, "is_polar": false, "nearest_neighbours_Å": {"Al–Al": 2.44, "Rh–Al": 2.52, "Zn–Al": 2.56}, "neighbours": {"Rh": "10 Al at 2.52 to 2.74 Å", "Zn": "12 Al at 2.56 to 3.12 Å [distorted icosahedron]", "Al1": "2 Rh at 2.68 Å, 2 Zn at 2.76 Å and 9 Al at 2.87 to 3.22 Å", "Al2": "6 Al (2 at 2.44 to 2.47 and 4 at 2.89 to 2.95 Å), 2 Rh at 2.52 Å and 2 Zn at 2.56 and 3.12 Å", "Al3": "9 Al at 2.54 to 3.22 Å, 3 Rh (1 at 2.56, 1 at 2.65 and 1 at 2.74 Å) and 1 Zn at 2.83 Å"}, "lowest_mixture_of_other_formulas": [{"formula": "Rh2Al9", "space_group": "P2_1/c", "share_of_atoms": 0.75, "formation_energy_eV_per_atom": -0.517, "structure_is_from": "the Materials Project"}, {"formula": "Rh2Al5", "space_group": "P6_3/mmc", "share_of_atoms": 0.159, "formation_energy_eV_per_atom": -0.797, "structure_is_from": "the Materials Project"}, {"formula": "Zn", "share_of_atoms": 0.091}], "energy_above_that_mixture_meV_per_atom": 51}, "structure": {"cell": {"a": 6.917, "b": 13.821, "c": 4.723, "beta": 131.95}, "sites": [["Rh", "4g", 0, 0.3405, 0], ["Zn", "2a", 0, 0, 0], ["Al", "4h", 0, 0.104, 0.5], ["Al", "4i", 0.4347, 0, 0.6872], ["Al", "8j", 0.2464, 0.3184, 0.7515]], "relaxed_in": "r²SCAN", "before_relaxation": {"source": "a calculated one from the Alexandria database", "space_group": "C2/m", "cell": {"a": 6.975, "b": 13.979, "c": 4.763, "beta": 132.16}, "sites": [["Rh", "4g", 0, 0.3408, 0], ["Zn", "2a", 0, 0, 0], ["Al", "4h", 0, 0.1038, 0.5], ["Al", "4i", 0.4425, 0, 0.6937], ["Al", "8j", 0.2465, 0.3178, 0.7516]]}}, "notes_on_the_results": {"notes": ["No moments survive from a start with parallel spins."]}, "run_times": {"relaxation_and_ground_state": ["The learned potential PET-MAD, first guess at the structure, which DFT may not use (11 atoms): 15 s on 4 vCPUs (AMD EPYC).", "r²SCAN single point, 2 runs (11 atoms): 7 s (192 k-points, light settings) and 9 s (60 k-points, spin-polarised) on 4 vCPUs (AMD EPYC).", "r²SCAN single point, 2 runs (11 atoms): 7 s (192 k-points, spin-polarised, light settings) and 9 s (540 k-points) on 16 vCPUs.", "r²SCAN relaxation, 2 runs (11 atoms): 10 s (240 k-points, 6 steps) and 14 s (540 k-points, 4 steps) on 16 vCPUs (AMD EPYC).", "r²SCAN single point with band energies (11 atoms, 288 k-points, bands at 409 k-points): 9 s on 16 vCPUs (AMD EPYC).", "Together these used 15 vCPU-minutes."]}}